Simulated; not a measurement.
{"formula": "CaLa2P2", "space_group": "P4/mbm", "property": "relaxed structure and formation energy", "method": {"name": "r²SCAN+rVV10", "program": "dft"}, "notes": ["A learned potential took the relaxation's first steps, and DFT finished it. No distortion of lower symmetry was looked for, except any that an order of spins or orbitals brings, so the crystal may be unstable against one.", "The hull is built from a list of measured and predicted phases of these elements, in the same method. Most of those were relaxed by a learned potential and then loosely by DFT, which in a few left the potential's cell as it was.", "The states at the Fermi level are averaged over about 0.1 eV.", "Our list of phases has no other structure of this formula, so none was compared."], "structure": {"cell": {"a": 7.937, "c": 4.108}, "sites": [["Ca", "2a", 0, 0, 0], ["La", "4h", 0.1506, 0.6506, 0.5], ["P", "4g", 0.3423, 0.8423, 0]], "relaxed_in": "r²SCAN+rVV10", "before_relaxation": {"source": "a calculated one from the Alexandria database", "space_group": "P4/mbm", "cell": {"a": 7.966, "c": 4.097}, "sites": [["Ca", "2a", 0, 0, 0], ["La", "4h", 0.1506, 0.6506, 0.5], ["P", "4g", 0.3433, 0.8433, 0]]}}, "values": {"formation_energy_eV_per_atom": -1.436, "energy_above_hull_meV_per_atom": 19, "cohesive_energy_eV_per_atom": 4.99, "band_gap_eV": 0.0, "states_at_fermi_level_per_eV_per_atom": 0.33, "unenhanced_sommerfeld_coefficient_mJ_per_K2_per_mol_of_atoms": 0.77, "density_g_per_cm3": 4.87, "volume_Å3_per_atom": 25.88, "magnetic_order": "none", "dimensions_of_bonding": 3, "is_polar": false, "nearest_neighbours_Å": {"La–P": 2.98, "Ca–P": 2.99}, "neighbours": {"Ca": "4 P at 2.99 Å and 8 La at 3.65 Å", "La": "6 P (2 at 2.98 and 4 at 3.20 Å), 1 La at 3.38 Å and 4 Ca at 3.65 Å [LaP₆ trigonal prism]", "P": "6 La (2 at 2.98 and 4 at 3.20 Å) and 2 Ca at 2.99 Å"}, "lowest_mixture_of_other_formulas": [{"formula": "LaP", "space_group": "Fm-3m", "share_of_atoms": 0.8, "formation_energy_eV_per_atom": -1.819, "structure_is_from": "the Materials Project"}, {"formula": "Ca", "share_of_atoms": 0.2}], "energy_above_that_mixture_meV_per_atom": 19}, "notes_on_the_results": {"notes": ["Through its 4 P, Ca shares edges with 8 La, and corners with 4 Ca (Ca–P–Ca 139°) and 8 La. Through its 6 P, La shares faces with 3 La, edges with 4 Ca and 6 La, and corners with 4 Ca and 8 La (La–P–La 148°).", "The formation energy is relative to fcc Ca, double hcp La and black P (measured enthalpies usually start from red P or else from white P, which lies higher).", "The relaxed crystal is itself among the listed phases, one from Alexandria.", "No lower state came from starting with parallel spins."], "on_the_method": {"known_error": "On compounds with a large volume per atom in our tests, it missed measured formation enthalpies by 0.06 eV per atom and volumes by 1.7% on average. Its competing phases and elements may have used any of our builds. Put on one zero, their energies agreed within 0.13 meV per atom in nine of ten, but about one magnetic run in fifty ended in another state."}}, "run_times": {"relaxation_and_ground_state": ["The learned potential PET-MAD, first guess at the structure, which DFT may not use (10 atoms): 12 s on 4 vCPUs (AMD EPYC).", "r²SCAN+rVV10 single point, 5 runs (10 atoms): from 12 s (160 k-points, light settings) to 20 s (160 k-points, spin-polarised, light settings) on 4 vCPUs (AMD EPYC), summing to 80 s.", "r²SCAN+rVV10 relaxation (10 atoms, 160 k-points, 5 steps): 9 s on 16 vCPUs (AMD EPYC).", "r²SCAN+rVV10 single point with band energies (10 atoms, 180 k-points, bands at 108 k-points): 9 s on 16 vCPUs (AMD EPYC).", "Together these used 11 vCPU-minutes."]}}